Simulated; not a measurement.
{"formula": "Ba4Zr3O10", "space_group": "I4/mmm", "property": "Seebeck coefficient against doping and temperature", "of": {"carriers": "electrons"}, "method": {"name": "Boltzmann equation at a constant relaxation time, on HSE06's bands with spin–orbit coupling, as our own script fitted them to its levels and r²SCAN's", "program": "The DFT code and BoltzTraP2 26.3.1", "known_error": "In our only tests with gaps over 1 eV in r²SCAN, on three oxides and TiCoSb, whose gaps reach 2.2 eV, it fell short of all 14 measured coefficients, typically by a third. Our checks add no k-points between the lines that a note describes, so a value can occasionally be off by several times what they show, above all where many bands cross near an edge, as in a supercell."}, "notes": ["Each mass is that of one parabolic band with as many electrons and the same conductivity or Seebeck coefficient.", "While one sign of carrier conducts, the coefficient depends on how the relaxation time changes with energy, and not on its length. The second set of values has scattering in proportion to the density of states, which in doped crystals missed measurements by more, nearly always falling short, and sometimes had the wrong sign.", "Doping only moves the Fermi level in the static crystal's bands, which is crude at 10²¹ per cm³. Phonon drag and polarons are left out, and whether the crystal can be so doped or so heated isn't calculated.", "The remaining notes are on the crystal's structure and ground state.", "The gap in r²SCAN is typically 20 to 30% too narrow, by our tests."], "caution": "Some of these results are doubtful; see the notes after them.", "structure": {"cell": {"a": 4.204, "c": 30.258}, "sites": [["Ba", "4e", 0, 0, 0.2963], ["Ba", "4e", 0, 0, 0.4311], ["Zr", "2a", 0, 0, 0], ["Zr", "4e", 0, 0, 0.1399], ["O", "4c", 0, 0.5, 0], ["O", "4e", 0, 0, 0.0695], ["O", "4e", 0, 0, 0.2089], ["O", "8g", 0, 0.5, 0.139]], "relaxed_in": "r²SCAN", "starting_structure": "a calculated one from the Alexandria database"}, "values": {"net_doping_per_cm3": [1e+18, 1e+19, 1e+20, 1e+21], "seebeck_coefficient_microvolt_per_K": {"300 K": [-467, -272, -105, -43], "600 K": [-554, -357, -170, -76], "900 K": [-614, -416, -227, -106]}, "seebeck_coefficient_with_scattering_by_density_of_states_microvolt_per_K": {"300 K": [-433, -237, -73, -2], "600 K": [-508, -311, -126, -3], "900 K": [-552, -354, -162, -20]}, "seebeck_coefficient_by_axis_microvolt_per_K": {"a": {"300 K": [-468, -272, -105, -38], "600 K": [-553, -355, -168, -70], "900 K": [-609, -412, -221, -101]}, "c": {"300 K": [null, null, null, -100], "600 K": [null, null, null, -142], "900 K": [-855, -656, -446, -160]}}, "conductivity_over_relaxation_time_1e18_per_ohm_m_s": {"300 K": [0.052, 0.52, 5.2, 35], "600 K": [0.05, 0.5, 4.9, 35], "900 K": [0.046, 0.46, 4.5, 35]}, "conductivity_over_relaxation_time_by_axis_1e18_per_ohm_m_s": {"a": {"300 K": [0.078, 0.78, 7.8, 48], "600 K": [0.075, 0.75, 7.3, 48], "900 K": [0.068, 0.68, 6.6, 47]}, "c": {"300 K": [null, null, null, 9.8], "600 K": [null, null, null, 9.9], "900 K": [0.0025, 0.026, 0.32, 9.6]}}, "fermi_level_above_the_conduction_band_bottom_eV": {"300 K": [-0.08, -0.01, 0.09, 0.36], "600 K": [-0.21, -0.09, 0.06, 0.35], "900 K": [-0.36, -0.18, 0.02, 0.32]}, "conductivity_mass_in_electron_masses": {"300 K": [0.54, 0.54, 0.54, 0.8], "600 K": [0.56, 0.56, 0.58, 0.8], "900 K": [0.61, 0.61, 0.63, 0.82]}, "seebeck_mass_in_electron_masses": {"300 K": [0.82, 0.81, 0.82, 1.5], "600 K": [0.8, 0.8, 0.79, 1.3], "900 K": [0.85, 0.85, 0.87, 1.3]}, "highest_power_factor_over_relaxation_time_1e10_W_per_m_K2_s": {"300 K": 6.6, "600 K": 21, "900 K": 39}, "doping_at_that_power_factor_per_cm3": {"300 K": 1e+21, "600 K": 1e+21, "900 K": 1e+21}, "seebeck_coefficient_at_that_power_factor_microvolt_per_K": {"300 K": -43, "600 K": -76, "900 K": -106}, "with_a_coefficient_of_at_least_100_microvolt_per_K": {"highest_power_factor_over_relaxation_time_1e10_W_per_m_K2_s": {"300 K": 5.8, "600 K": 14}, "doping_at_that_power_factor_per_cm3": {"300 K": 8e+19, "600 K": 1e+20}, "seebeck_coefficient_at_that_power_factor_microvolt_per_K": {"300 K": -121, "600 K": -150}}, "gap_of_these_bands_eV": 4.68}, "ground_state": {"method": "r²SCAN", "program": "dft", "energy_above_hull_meV_per_atom": 0, "magnetic_order": "none"}, "notes_on_the_results": {"notes": ["The bands are r²SCAN's, corrected by a fit to HSE06's own levels at 36 k-points. Near the edges the fit misses a point that is left out of it by about 4 meV, on average.", "The bands have a gap of 4.68 eV, against a gap of 3.72 eV in r²SCAN with spin–orbit coupling.", "The sums count the calculated bands' states within 1.2 eV of the band edges, with BoltzTraP2's limit on the Fermi function's argument (fd._FD_XMAX) set to 60. For the second set, our script finds the mean squared velocity at each energy in bins of 0.005 meV, on up to eight randomly shifted k-meshes.", "BoltzTraP2 interpolated the bands from 186 k-points that symmetry leaves distinct, and misses further points near the edges by about 2 meV. The crystal's lattice planes lie up to 15.1 Å apart, so each k-point near a band edge was put on a line of 12 across the zone, at right angles to those planes. As a check, the sums were repeated with lines of half as many, and with a Fourier series that is smoother from one line to the next, each time with other random shifts. That changes the given tables of Seebeck coefficients and conductivities by 5% or less, with a coefficient's size taken as at least 86 μV/K and at most 500. Any that it changes by over 5%, or doesn't give, is null, as is an axis's coefficient wherever its conductivity is. So is any mass or power factor that rests on one, or itself changes by over 10%, or whose best doping isn't settled. The values along an axis are null wherever it conducts under 2% as well as the best, since the fit's errors of a few meV can exceed the bands' own dispersion along it.", "The values without an axis are for grains of all orientations side by side. It can conduct under 5% as well along c as it does at best, so the coefficient there is of little use.", "The highest power factor is sought among the dopings of 10¹⁷ to 10²¹ per cm³ that give the coefficient the carriers' own sign, and leave the Fermi level within 0.5 eV of the gap. At 300, 600 and 900 K it is still rising at one of those limits. At 300 and 600 K its coefficient is under 100 μV/K in size, so the carriers' own conduction of heat would leave a poor thermoelectric."]}, "run_times": {"this_property": ["r²SCAN+SOC single point with band energies, 6 runs (17 atoms, 49 k-points): from 10 s (bands at 6 k-points) to 68 s (bands at 69 k-points) on 16 vCPUs, summing to 3.5 min.", "Gaussian-process model of a hybrid's correction to the bands, 3 runs: 1 s each on 4 vCPUs (AMD EPYC), summing to 3 s.", "HSE06+SOC single point with band energies, 3 runs (17 atoms, 25 k-points, light settings): from 81 s (bands at 9 k-points) to 2.5 min (bands at 12 k-points) on 32 vCPUs (AMD EPYC), summing to 5.4 min.", "BoltzTraP2, band interpolation and Boltzmann transport, 3 runs (17 atoms, 22 bands): from 36 s (186 irreducible k-points) to 41 s (107 irreducible k-points) on 4 vCPUs (AMD EPYC), summing to 1.9 min.", "Together these used 3.9 vCPU-hours."]}}